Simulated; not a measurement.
{"formula": "MnB4", "space_group": "Immm", "property": "lattice thermal conductivity", "of": {"temperature_K": 300}, "method": {"name": "harmonic phonons by finite displacements in r²SCAN", "program": "Our DFT code for the forces and phonopy 4.13 for the interpolation, with our own scripts for the force constants and sums", "known_error": "In our tests of r²SCAN, 11 of 136 crystals with a measured structure had an imaginary mode, and in 7 crystals whose lowest mode was at 20i to 73i cm⁻¹, VASP's lay within 9 cm⁻¹ of it."}, "notes": ["The electrons are smeared by 0.15 eV, which weakens any anomaly that comes from the Fermi surface.", "The k-points can move a metal's low modes far: in our tests a denser mesh raised one by half in one metal, and made a large imaginary one real in another.", "The spectrum is that of this magnetic state, and weak moments that the real metal lacks could hide an instability.", "Wavevectors q are in the reciprocal axes of the conventional cell.", "The remaining notes are on the crystal's structure and ground state.", "A real form can lie above another if it is made at high pressure or temperature. DFT can also misrank two forms, as r²SCAN puts rutile above anatase, and hcp Co above bcc.", "r²SCAN can give a metal moments that are too large, or that the real one lacks, and can choose the wrong order."], "caution": "Some of these results are doubtful; see the notes after them.", "values": {"conductivity_W_per_m_K": null}, "structure": {"cell": {"a": 2.947, "b": 4.62, "c": 5.348}, "sites": [["Mn", "2a", 0, 0, 0], ["B", "8l", 0, 0.2029, 0.3408]], "relaxed_in": "r²SCAN", "starting_structure": "a calculated one from the Materials Project"}, "ground_state": {"method": "r²SCAN", "program": "our DFT code", "energy_above_hull_meV_per_atom": 12, "magnetic_order": "antiferromagnetic"}, "notes_on_the_results": {"notes": ["No conductivity was calculated, since the Boltzmann equation needs every phonon to be real.", "The imaginary modes weren't calculated again with more k-points, although too few can make one where the bands are steep.", "There are imaginary modes at 1 of the 12 wavevectors that were calculated. The lowest calculated mode is 176i cm⁻¹ at the zone-boundary point q = (0, 0, 1). It has 100% of its kinetic energy on B. B moves furthest. So in r²SCAN the crystal would distort at 0 K, but that functional can invent such a mode in a magnetic metal. In our test it gave a stable ferromagnet (hcp Co) a mode of about 250i cm⁻¹ in two codes, where PBEsol has a real one at 266 cm⁻¹.", "The remaining notes are on the crystal's structure and ground state.", "The crystal lies 12 meV per atom above another structure of this formula, one from the Materials Project in space group Pnnm."]}, "run_times": {"this_property": ["Our DFT code, r²SCAN single point, 52 runs (spin-polarised): from 11 s (10 atoms, 1,440 k-points) to 97 s (40 atoms, 360 k-points) on 16 vCPUs, summing to 46 min.", "phonopy, phonon spectrum and thermal properties from given force constants (5 atoms): 2 s on 4 vCPUs (AMD EPYC).", "phonopy, phonon density of states from given force constants (5 atoms): 2 s on 4 vCPUs (AMD EPYC).", "Together these used 12 vCPU-hours."]}}